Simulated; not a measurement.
{"formula": "Ce2Si2IBr", "space_group": "P3m1", "property": "band gap", "method": {"name": "HSE06, without phonons or spin–orbit coupling", "program": "dft", "known_error": "In our tests HSE06 left no gap in two magnets that are measured to have one of about 1 eV or more."}, "notes": ["The calculation keeps the crystal's symmetry, so it could miss a gap that needs orbitals or charges to order, or atoms to pair.", "The remaining notes are on the crystal's structure and ground state.", "r²SCAN leaves the 4f electron of trivalent Ce at the Fermi level, which can make an insulator a metal. A partly filled 4f shell has several states in r²SCAN, and a calculation can end in one that is up to 0.1 eV per atom above the lowest.", "Without a U, r²SCAN+rVV10 can turn an insulating oxide or halide with moments into a metal.", "r²SCAN+rVV10 can give a metal moments that are too large, or that the real one lacks, and can choose the wrong order."], "caution": "Some of these results are doubtful; see the notes after them.", "structure": {"cell": {"a": 4.129, "c": 11.354}, "sites": [["Ce", "1a", 0, 0, 0], ["Ce", "1a", 0, 0, 0.3553], ["Si", "1b", "1/3", "2/3", 0.1711], ["Si", "1c", "2/3", "1/3", 0.1848], ["I", "1b", "1/3", "2/3", 0.5465], ["Br", "1c", "2/3", "1/3", 0.8326]], "relaxed_in": "r²SCAN+rVV10", "starting_structure": "a calculated one from the Open Quantum Materials Database"}, "values": {"band_gap_eV": 0.0}, "ground_state": {"method": "r²SCAN+rVV10", "program": "dft", "energy_above_hull_meV_per_atom": 1, "band_gap_eV": 0.0, "band_gap_with_spin_orbit_eV": 0.0, "magnetic_order": "antiferromagnetic"}, "notes_on_the_results": {"notes": ["HSE06's state is the lower of two that were found with the d or f orbitals filled differently, by 2 meV per atom."]}, "run_times": {"this_property": ["HSE06 single point with band energies (12 atoms, 48 k-points, bands at 7 k-points, spin-polarised): 73 min on 16 vCPUs (Intel Xeon).", "HSE06 single point with band energies (12 atoms, 48 k-points, bands at 7 k-points, spin-polarised): 13 min on 32 vCPUs (AMD EPYC).", "PBEsol+U single point, 2 runs (12 atoms, 8 k-points, spin-polarised): 12 to 65 s each on 4 vCPUs (AMD EPYC).", "PBEsol+U search for the lowest filling of the orbitals (12 atoms, 8 k-points, spin-polarised, light settings): 50 s on 4 vCPUs (AMD EPYC).", "Together these used 27 vCPU-hours."]}}